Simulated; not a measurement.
{"formula": "KAl(SO4)2", "space_group": "C2/m", "property": "effective masses", "method": {"name": "r²SCAN without spin–orbit coupling or phonons, as the bare bands' conductivity masses, averaged over each edge's carriers at 300 K", "program": "The DFT code and BoltzTraP2 26.3.1", "known_error": "We have no test on bands as narrow as its holes', whose masses depend strongly on the functional, and whose real carriers often hop as small polarons, while in our tests the electrons' masses of 12 semiconductors were 8% off HSE06's."}, "notes": ["A carrier's mass is the harmonic mean over directions.", "The distance to the next band is the least at one k-point, among the states within 0.1 eV of the edge.", "Coordinates of k are in the reciprocal axes of the conventional cell.", "The remaining notes are on the crystal's structure and ground state.", "The gap in r²SCAN is typically 20 to 30% too narrow, by our tests."], "caution": "The crystal's structure or ground state is in some doubt; see the notes after the results.", "values": {"electron_mass_mₑ": 0.55, "electron_masses_by_direction_mₑ": {"along b": 0.53, "at 3° from the normal to the ab plane": 0.55, "at 3° from a": 0.57}, "electron_density_of_states_mass_mₑ": 0.55, "effective_density_of_conduction_states_at_300_K_per_cm3": 1e+19, "conduction_bottom_at": "Γ", "distance_to_the_next_conduction_band_eV": 1.43, "hole_mass_mₑ": 3.0, "hole_masses_by_direction_mₑ": {"along b": 1.4, "at 11° from [10−1]": 3.8, "at 10° from [101]": 32}, "hole_density_of_states_mass_mₑ": 5.6, "effective_density_of_valence_states_at_300_K_per_cm3": 3.4e+20, "valence_top_at": "zone-boundary point k = (1, 0, 0)", "distance_to_the_next_valence_band_eV": 0.17}, "structure": {"cell": {"a": 7.996, "b": 5.027, "c": 7.814, "beta": 95.15}, "sites": [["K", "2a", 0, 0, 0], ["Al", "2c", 0, 0, 0.5], ["S", "4i", 0.3691, 0, 0.6956], ["O", "4i", 0.2295, 0, 0.5592], ["O", "4i", 0.3163, 0, 0.8678], ["O", "8j", 0.0253, 0.2607, 0.3283]], "relaxed_in": "r²SCAN", "starting_structure": "a calculated one from the Open Quantum Materials Database"}, "ground_state": {"method": "r²SCAN", "program": "dft", "energy_above_hull_meV_per_atom": 0, "magnetic_order": "none"}, "notes_on_the_results": {"notes": ["The remaining notes are on the crystal's structure and ground state.", "Learned potentials relaxed some other structures of this formula and put them higher, and DFT didn't calculate them, so one may still be lower."]}, "run_times": {"this_property": ["r²SCAN single point with band energies, 5 runs (12 atoms, 64 k-points): from 4 s (bands at 105 k-points) to 19 s (bands at 259 k-points) on 16 vCPUs, summing to 57 s.", "BoltzTraP2, band interpolation and Boltzmann transport (12 atoms, 4 bands, 615 irreducible k-points): 8 s on 4 vCPUs (Intel Xeon).", "Together these used 16 vCPU-minutes."]}}